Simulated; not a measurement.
{"formula": "Sc6Co2Sn", "space_group": "Immm", "property": "magnetocrystalline anisotropy and orbital moments", "method": {"name": "r²SCAN with spin–orbit coupling, in the projected form, by second variation, summed by tetrahedra", "program": "dft", "known_error": "On 20 ferromagnetic metals in our tests, given their measured structures and orders, it had the measured easy direction for 16 and the anisotropy constant within a factor of two for 10, but another order can reverse its sign. r²SCAN has no unique form for spins that can tilt. On 60 random magnets with small cells, in the DFT code but with smearing, older PAW data and coarser k-meshes, the spin–orbit part in its multicollinear form, which we trust less, differed from the projected form's by a median of 21%, and had the other sign for 6. In the projected form, second variation came within 10% of self-consistent runs for 56 of the 58 of those that had both."}, "notes": ["The anisotropy is for 0 K, and includes the dipolar energy. We haven't tested the orbital moments against measurements.", "An element's sites are numbered as they come in the structure.", "The remaining notes are on the crystal's structure and ground state.", "r²SCAN puts the magnetic metals Cr, Fe and Co too low in energy beside many of their compounds, so one that has been made can seem unstable, most of all where that element is among its competing phases."], "caution": "The crystal's structure or ground state is in some doubt; see the notes after the results.", "structure": {"cell": {"a": 8.831, "b": 8.931, "c": 9.215}, "sites": [["Sc", "8l", 0, 0.2847, 0.2354], ["Sc", "8m", 0.1922, 0, 0.176], ["Sc", "8n", 0.2842, 0.3128, 0], ["Co", "4g", 0, 0.1545, 0], ["Co", "4i", 0, 0, 0.3814], ["Sn", "2b", 0, 0.5, 0.5], ["Sn", "2d", 0.5, 0, 0.5]], "relaxed_in": "r²SCAN", "starting_structure": "a calculated one from the Alexandria database"}, "values": {"anisotropy_constant_MJ_per_m3": 0.0037, "anisotropy_energy_meV_per_magnetic_atom": 0.0042, "easy_axis": "a", "hard_axis": "c", "direction_is_clear_of_the_k_point_error": true, "orbital_moments_μB": {"spins along a": {"Co2": 0.02}, "spins along b": {"Co2": 0.019}}}, "ground_state": {"method": "r²SCAN", "program": "dft", "energy_above_hull_meV_per_atom": 17, "magnetic_order": "ferrimagnetic", "kind_of_order_is_decided_in_this_method": false}, "notes_on_the_results": {"notes": ["Spin–orbit coupling is added to the collinear state by second variation. In r²SCAN the spin moments within atomic spheres are Sc2 −0.04, Co2 0.43 μB.", "The easiest direction is a. Spins along b cost 0.0042 meV per magnetic atom more, and along c, the hardest, 0.0177. The barrier between the first two is K = 0.0037 MJ/m³, to within about 0.0014 from the k-points and how they are summed.", "In meV per magnetic atom, the energy along b less that along a is made of +0.0028 from spin–orbit coupling in second variation with smearing, +0.0015 from removing the smearing and −0.0002 from the dipolar fields between the atoms (without a sample's shape). Half the change in each element's spin–orbit energy is Sc +0.0009, Co +0.0013, Sn +0.0007. That splits what two elements cause together equally between them, and would add up to the first part if second order were exact. The shares leave out what removing the smearing adds, so they are at best a rough guide to which element causes the anisotropy.", "Orbital moments are means over a site's atoms, projected on orthogonalised (Löwdin) atomic orbitals, in second variation, and positive where parallel to the atom's spin.", "The dipolar part is summed over the spin density of the run without spin–orbit coupling. It leaves out each atom's field on itself, taking an atom to be all the points that lie nearest to it. With touching spheres as the atoms, it would be −0.0004 meV per magnetic atom, in place of −0.0002.", "In its projected form, r²SCAN sees the spin density only along the direction that is being tested, so a tilt of the spins away from that direction has no exchange field.", "The moments in this calculation differ from the ground state's by up to 0.11 μB, so it may be in another electronic state, with another anisotropy.", "The finest k-mesh has 864 points. The directions' energies are summed on it by tetrahedra, which have no smearing but converge more slowly with the k-mesh. The density, the spin and orbital moments and the elements' shares have a Gaussian smearing of 0.1 eV. The PAW data and the cutoff, of 561 eV, are the defaults of the DFT code.", "The remaining notes are on the crystal's structure and ground state.", "The magnetic order is undecided, since the lowest states are too close to rank with confidence. DFT often gives a metal weak moments that the real one lacks, so this one's may not be real."]}, "run_times": {"this_property": ["r²SCAN single point (18 atoms, 108 k-points, spin-polarised): 2.5 min on 8 vCPUs (Intel Xeon).", "NumPy and SciPy, dipolar sum over the spin density: 26 s on 8 vCPUs (Intel Xeon).", "r²SCAN single point with force-theorem magnetic anisotropy, continued from the converged state (18 atoms, 108 k-points, 864-point k-mesh for the non-self-consistent bands, spin-polarised): 12 min on 8 vCPUs (Intel Xeon).", "Together these used 2.0 vCPU-hours."]}}